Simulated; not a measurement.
{"material": "Ni₂Al₃ with Ag on 1 of 8 Ni sites and In on 5 of 12 Al sites", "family": "alloyed compounds of solder joints and wire bonds", "design": {"compound": "Ni2Al3", "pad_additive": "Ag", "pad_percent": 10, "solder_additive": "In", "solder_percent": 40}, "formula": "Ni7AgAl7In5", "started_from": "a structure of the plain compound from a list of calculated crystals, which a learned potential may have relaxed", "space_group_of_that_start": "P-3m1", "method": "r²SCAN, at 0 K, with the cell and atoms relaxed and without spin–orbit coupling", "check_against_measurements": {"summary": "For plain compounds the change of volume passed its check against diffraction, where differences between two missed by 1.6 percentage points (root mean square, 106 crystals), or 2.1 for those of Fe and Co (19). So did an additive's effect on it in alloys without Fe or Co, missing by 0.8 in 10 series. The heat was compared with calorimetry on 52 crystals, and on 11 additions, whose effects it missed by 3.7 kJ for each mole of atoms, against a bar of 2.5, and the energy above rivals is unchecked.", "properties": {"change of volume": {"bar": "missed, with an error in an additive's effect of 1.01 percentage points in alloys with Fe or Co, the only ones that missed, against a bar of 1 and 1.7 for predicting no change", "least_change_taken_as_resolved": "2.2 percentage points"}, "heat of reaction": {"bar": "missed, with an error in a change of 11 kJ for each mole of atoms, against a bar of 8 and 27 for predicting no change", "least_change_taken_as_resolved": "11.1 kJ/mol of atoms"}}}, "warnings": "The compound is in the lowest of the ordered structures that were tried, which isn't always the one that is known, and it may form only when hot or under pressure. Most measured compounds of Cu, Ni, Fe and Co give out more heat than is calculated, so a positive heat needn't mean that one doesn't form. The rivals are the elements and a list of binary compounds, calculated in the same way, with no solid solutions or ternary compounds. Phonons aren't tested.", "volume_change_on_forming_from_the_solid_elements_percent": -6.23, "heat_of_formation_kJ_per_mole_of_atoms": -36.67, "energy_above_its_rivals_kJ_per_mole_of_atoms": 9.65, "rivals_lowest_mixture_by_shares_of_the_atoms": {"In": 0.15, "AgIn2": 0.15, "NiAl": 0.7}, "largest_move_of_an_atom_on_relaxing_angstrom": 0.21, "largest_strain_of_the_cells_shape_percent": 2.3, "passes_the_test_of_stability": false, "test_of_stability": "On relaxing, no atom moves by over 0.6 Å and the cell's shape strains by at most 12%. The crystal also lies at most 5 kJ for each mole of atoms above its rivals, or, if the compound without additives already lies above its own rivals, at most 5 kJ more than that.", "volume_cubic_angstrom_per_atom": 15.643, "density_g_per_cm3": 6.803, "structure_before_relaxing": {"cell_angstrom": [[5.1094, -4.1992, 0.0], [5.1094, 4.1992, 0.0], [-5.1094, 0.0, 7.2732]], "symbols": ["Al", "Al", "In", "Ag", "Ni", "Al", "Al", "In", "Ni", "Ni", "Al", "In", "In", "Ni", "Ni", "Al", "Al", "In", "Ni", "Ni"], "fractional_positions": [[-0.0, -0.0, 0.0], [0.49035, 0.49035, 0.33333], [0.00965, 0.50965, 0.16667], [0.23981, 0.23981, 0.33333], [0.26019, 0.76019, 0.16667], [0.5, 0.0, 0.5], [0.99035, 0.49035, 0.83333], [0.50965, 0.50965, 0.66667], [0.73981, 0.23981, 0.83333], [0.76019, 0.76019, 0.66667], [0.5, 0.5, 0.0], [0.99035, 0.99035, 0.33333], [0.50965, 0.00965, 0.16667], [0.73981, 0.73981, 0.33333], [0.76019, 0.26019, 0.16667], [0.0, 0.5, 0.5], [0.49035, 0.99035, 0.83333], [0.00965, 0.00965, 0.66667], [0.23981, 0.73981, 0.83333], [0.26019, 0.26019, 0.66667]]}, "structure_after_relaxing": {"cell_angstrom": [[5.2292, -4.1516, -0.0027], [5.2292, 4.1516, -0.0027], [-5.2331, -0.0, 7.2086]], "symbols": ["Al", "Al", "In", "Ag", "Ni", "Al", "Al", "In", "Ni", "Ni", "Al", "In", "In", "Ni", "Ni", "Al", "Al", "In", "Ni", "Ni"], "fractional_positions": [[-0.02371, -0.02371, -0.01056], [0.5036, 0.5036, 0.33166], [-0.00073, 0.51313, 0.148], [0.24917, 0.24917, 0.33594], [0.26819, 0.75963, 0.16285], [0.50145, -0.01816, 0.50501], [1.00563, 0.49633, 0.82993], [0.52872, 0.52872, 0.68979], [0.72932, 0.22916, 0.83159], [0.76104, 0.76104, 0.66667], [0.48971, 0.48971, 0.00092], [0.99145, 0.99145, 0.34216], [0.51313, -0.00073, 0.148], [0.72888, 0.72888, 0.33311], [0.75963, 0.26819, 0.16285], [-0.01816, 0.50145, 0.50501], [0.49633, 1.00563, 0.82993], [0.01751, 0.01751, 0.68113], [0.22916, 0.72932, 0.83159], [0.26968, 0.26968, 0.67443]]}, "additives_sites": "One ordered arrangement, the lowest that the learned potential PET-MAD found on relaxing candidates. It also gave the starting volume.", "run_times": ["search of arrangements with the learned potential PET-MAD (20 atoms): 101 s on 16 vCPUs (AMD EPYC).", "r²SCAN relaxation of the cell, 2 runs (20 atoms): 678 to 681 s each on 16 vCPUs (Intel Xeon).", "r²SCAN bands in the DFT code (20 atoms): 120 s on 16 vCPUs (Intel Xeon)."]}